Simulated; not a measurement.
{"formula": "BiHgSbS4", "space_group": "C2/m", "property": "orbital make-up of the electronic states", "method": {"name": "r²SCAN+rVV10, with Löwdin's projections of the states", "program": "our DFT code", "known_error": "In our tests on 61 crystals, our DFT code and VASP agreed within 0.05 eV on a centre and 1 point on a share nine times in ten, but another choice of orbitals often changes a share by 10 to 60% of itself, and typically moves a centre by 0.1 eV, or by 0.3 for an early metal's d and 0.7 for a metal's p."}, "notes": ["Our DFT code projects the states on free atoms' orbitals, made orthogonal by Löwdin's method, and our own script averages over energy, so counts and shares are approximate.", "A shell's centre is the mean energy of the middle 80% of its filled states, over all its element's atoms, and its marks are the means around their 10% and 90% points. Its count includes its share of the bonds, so a formally empty shell has one too.", "Energies are from the valence-band top, and states are counted down to −17 eV. A shell may have gaps between its marks, so its centre is a mean and needn't be a level. Weight in a distant band can pull a mark far out, and the centre too.", "The shares of the highest filled and the lowest empty state are means over any states that are degenerate with them. Those within 0.3 eV can differ, since a flatter band nearby can outweigh that state.", "The rest of the states lies in shells that aren't named, such as most elements' outer s, or in no orbital, as between the atoms. Most metals' empty p shells aren't projected on, so their neighbours' counts and shares take in part of that weight.", "These states are calculated without spin–orbit coupling, which would split Bi 6p, Hg 5d and Sb 5p.", "The remaining notes are on the crystal's structure and ground state.", "Without spin–orbit coupling, the gap in r²SCAN+rVV10 of a compound of Pb, Bi or Po can be far wider than the real one, as it is in PbTe and Bi₂Te₃.", "With spin–orbit coupling a gap in r²SCAN+rVV10 is usually too narrow, so it needn't be nearer the real one than the gap without."], "structure": {"cell": {"a": 14.295, "b": 4.007, "c": 14.074, "beta": 118.98}, "sites": [["Bi", "4i", 0.2254, 0, 0.368], ["Hg", "2a", 0, 0, 0], ["Hg", "2c", 0, 0, 0.5], ["Sb", "4i", 0.3487, 0, 0.1325], ["S", "4i", 0.006, 0, 0.8349], ["S", "4i", 0.1564, 0, 0.6714], ["S", "4i", 0.306, 0, 0.9386], ["S", "4i", 0.3742, 0, 0.572]], "relaxed_in": "r²SCAN+rVV10", "starting_structure": "a calculated one, made by putting other elements into a structure from the Materials Project or the Crystallography Open Database and relaxing it with the learned potential PET-OMat"}, "values": {"filled_shells": {"Bi 6s": {"electrons_per_atom": 2.0, "centre_eV": -9.93, "lower_mark_eV": -13.6, "upper_mark_eV": -3.1}, "Bi 6p": {"electrons_per_atom": 2.2, "centre_eV": null, "lower_mark_eV": null, "upper_mark_eV": -1.7}, "Hg 5d": {"electrons_per_atom": 9.9, "centre_eV": -6.63, "lower_mark_eV": -7.2, "upper_mark_eV": -5.6}, "Sb 5s": {"electrons_per_atom": 1.9, "centre_eV": -7.96, "lower_mark_eV": -12.8, "upper_mark_eV": -1.0}, "Sb 5p": {"electrons_per_atom": 2.3, "centre_eV": null, "lower_mark_eV": null, "upper_mark_eV": -1.6}, "S 3p": {"electrons_per_atom": 4.7, "centre_eV": -2.45, "lower_mark_eV": -5.7, "upper_mark_eV": -0.6}}, "shares_within_0.3_eV_of_the_valence_band_top_percent": {"S 3p": 79, "Bi 6s": 7, "Sb 5s": 6, "Hg 5d": 2, "Sb 5p": 2, "Bi 6p": 1, "the rest": 3}, "shares_within_0.3_eV_of_the_conduction_band_bottom_percent": {"Sb 5p": 34, "Bi 6p": 26, "S 3p": 16, "Bi 6s": 1, "Hg 5d": 1, "the rest": 22}, "shares_of_the_highest_filled_state_percent": {"S 3p": 78, "Bi 6s": 8, "Hg 5d": 4, "Sb 5p": 2, "Sb 5s": 2, "Bi 6p": 1, "the rest": 5}, "shares_of_the_lowest_empty_state_percent": {"Sb 5p": 33, "Bi 6p": 27, "S 3p": 13, "Bi 6s": 1, "Hg 5d": 1, "the rest": 24}}, "ground_state": {"method": "r²SCAN+rVV10", "program": "our DFT code", "energy_above_hull_meV_per_atom": 5, "magnetic_order": "none"}, "notes_on_the_results": {"notes": ["Part of Bi 6p lies far down, among the s bands, which pull its lower mark down to −12.2 eV, and can pull its centre too, which comes out at −4.19 eV, so neither is given as a value.", "Part of Sb 5p lies far down, among the s bands, which pull its lower mark down to −12.3 eV, and can pull its centre too, which comes out at −4.38 eV, so neither is given as a value."]}, "run_times": {"this_property": ["Our DFT code, r²SCAN+rVV10 single point with density of states (14 atoms, 7×7×7 k-mesh, 15×15×15 k-mesh for the density of states): 4.8 min on 16 vCPUs (Intel Xeon)."]}}